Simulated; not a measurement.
{"formula": "CuZn2SnSe4", "space_group": "I-42m", "property": "orbital make-up of the electronic states", "method": {"name": "r²SCAN+rVV10, with Löwdin's projections of the states", "program": "our DFT code", "known_error": "In our tests on 61 crystals, our DFT code and VASP agreed within 0.05 eV on a centre and 1 point on a share nine times in ten, but another choice of orbitals often changes a share by 10 to 60% of itself, and typically moves a centre by 0.1 eV, or by 0.3 for an early metal's d and 0.7 for a metal's p."}, "notes": ["Our DFT code projects the states on free atoms' orbitals, made orthogonal by Löwdin's method, and our own script averages over energy, so counts and shares are approximate.", "A shell's centre is the mean energy of the middle 80% of its filled states, over all its element's atoms, and its marks are the means around their 10% and 90% points. Its count includes its share of the bonds, so a formally empty shell has one too.", "In our tests against measurement (in arXiv:1505.05245 and arXiv:2007.11150), r²SCAN put the d states of Zn and Cd 1.6 to 3.2 eV too high.", "Energies are from the Fermi level, and states are counted down to −12 eV, or −17 for Zn 3d, Sn 5s, Sn 5p and Se 4p. A shell may have gaps between its marks, so its centre is a mean and needn't be a level. Weight in a distant band can pull a mark far out, and the centre too.", "Densities of states are of both spins, and are converged to about 5%, except beside narrow peaks and in dips. Those at the Fermi level are averaged over about 0.1 eV, so beside a steep edge they take in its tail.", "The rest of the states lies in shells that aren't named, such as most elements' outer s, or in no orbital, as between the atoms. Most metals' empty p shells aren't projected on, so their neighbours' counts and shares take in part of that weight.", "These states are calculated without spin–orbit coupling, which would split Se 4p and Sn 5p."], "structure": {"cell": {"a": 5.761, "c": 11.641}, "sites": [["Cu", "2a", 0, 0, 0], ["Zn", "4d", 0, 0.5, 0.25], ["Sn", "2b", 0, 0, 0.5], ["Se", "8i", 0.2237, 0.2237, 0.1322]], "relaxed_in": "r²SCAN+rVV10", "starting_structure": "a calculated one from the Alexandria database"}, "values": {"filled_shells": {"Cu 3d": {"electrons_per_atom": 9.8, "centre_eV": -2.44, "lower_mark_eV": -4.0, "upper_mark_eV": -1.3}, "Zn 3d": {"electrons_per_atom": 10.0, "centre_eV": -7.84, "lower_mark_eV": -8.0, "upper_mark_eV": -7.4}, "Sn 5s": {"electrons_per_atom": 1.7, "centre_eV": -7.01, "lower_mark_eV": -11.2, "upper_mark_eV": -0.5}, "Sn 5p": {"electrons_per_atom": 1.9, "centre_eV": null, "lower_mark_eV": null, "upper_mark_eV": -2.2}, "Se 4p": {"electrons_per_atom": 4.9, "centre_eV": -4.05, "lower_mark_eV": -6.8, "upper_mark_eV": -1.6}}, "states_at_the_fermi_level_per_eV_per_atom": 0.37, "mean_states_per_eV_per_atom_in_ranges_from_the_fermi_level": {"−1.5 to 0 eV": 0.33, "−0.3 to 0 eV": 0.35, "0 to 0.3 eV": 0.31, "0 to 1.5 eV": 0.11}, "shares_at_the_fermi_level_percent": {"Se 4p": 60, "Sn 5s": 24, "Cu 3d": 7, "Sn 5p": 2, "Zn 3d": 1, "the rest": 7}, "states_at_the_fermi_level_per_eV_per_atom_of_its_element": {"Cu 3d": 0.2, "Zn 3d": 0.008, "Sn 5s": 0.72, "Sn 5p": 0.049, "Se 4p": 0.45}}, "ground_state": {"method": "r²SCAN+rVV10", "program": "our DFT code", "energy_above_hull_meV_per_atom": 106, "magnetic_order": "none"}, "notes_on_the_results": {"notes": ["Part of Sn 5p lies far down, among the s bands, which pull its lower mark down to −14.1 eV, and can pull its centre too, which comes out at −5.37 eV, so neither is given as a value.", "Within 1.5 eV of the Fermi level the density of states, per eV and atom and averaged over about 0.1 eV, is highest (0.91) at −1.35 eV. It stays above half of that from −2.48 to −1.07 eV, which reaches beyond those 1.5 eV. Unaveraged, it is under 0.002, as in a gap or a very light band, from about +0.47 to +1.17 eV."]}, "run_times": {"this_property": ["Our DFT code, r²SCAN+rVV10 single point with density of states (8 atoms, 7×7×7 k-mesh, 13×13×13 k-mesh for the density of states): 36 s on 16 vCPUs (Intel Xeon)."]}}